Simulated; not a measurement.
{"formula": "HfZr3Rh2", "space_group": "P4mm", "property": "plasma frequency and Fermi velocity", "method": {"name": "r²SCAN", "program": "The DFT code and BoltzTraP2 26.3.1", "known_error": "In our tests on 28 metals, its plasma frequencies missed the measured ones by 13% in the median and were mostly too high, most of all in the magnets Fe and FeSn, at 1.7 and 2.6 times the measured."}, "notes": ["BoltzTraP2 interpolated the bands from 180 irreducible k-points. The sums over the Fermi surface are at 300 K, without spin–orbit coupling. The plasma frequency is Drude's, unscreened. All electrons are taken to have one mean free path λ, which isn't calculated. Correlations that make electrons heavier are left out."], "structure": {"cell": {"a": 3.288, "c": 10.595}, "sites": [["Hf", "1a", 0, 0, 0], ["Zr", "1a", 0, 0, 0.3073], ["Zr", "1b", 0.5, 0.5, 0.4998], ["Zr", "1b", 0.5, 0.5, 0.8104], ["Rh", "1a", 0, 0, 0.6534], ["Rh", "1b", 0.5, 0.5, 0.1505]], "relaxed_in": "r²SCAN", "starting_structure": "a calculated one from the Open Quantum Materials Database"}, "values": {"plasma_frequency_eV": 3.89, "rms_fermi_velocity_1e5_m_per_s": 3.95, "resistivity_times_mean_free_path_1e-16_ohm_m2": 13.9, "lowest_plasma_frequency_eV": 3.35, "highest_plasma_frequency_eV": 4.13, "resistivity_times_mean_free_path_along_best_axis_1e-16_ohm_m2": 12.4, "resistivity_times_mean_free_path_along_worst_axis_1e-16_ohm_m2": 18.0}, "ground_state": {"method": "r²SCAN", "program": "dft", "energy_above_hull_meV_per_atom": 14, "magnetic_order": "none"}, "notes_on_the_results": {"notes": ["The plasma frequency is 4.13 eV in the ab plane and 3.35 along c, with a root mean square of 3.89. On their own k-mesh, these sums have 0.71 states per eV and atom at the Fermi level.", "The resistivity times λ is 12.4 × 10⁻¹⁶ Ω m² in the ab plane and 18.0 along c, with a harmonic mean of 13.9."]}, "run_times": {"this_property": ["r²SCAN single point with band energies, 2 runs (6 atoms, 392 k-points): 23 s (bands at 72 k-points) and 34 s (bands at 180 k-points) on 4 vCPUs (AMD EPYC).", "r²SCAN single point with band energies (6 atoms, 392 k-points, bands at 320 k-points): 13 s on 16 vCPUs (AMD EPYC).", "BoltzTraP2, band interpolation and Boltzmann transport, 2 runs (6 atoms): 4 s (6 bands, 180 irreducible k-points) and 6 s (7 bands, 72 irreducible k-points) on 4 vCPUs (Intel Xeon).", "Together these used 7.9 vCPU-minutes."]}}